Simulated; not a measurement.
{"formula": "Cs2LiPO4", "space_group": "Cmc2_1", "property": "lattice thermal conductivity", "of": {"temperature_K": 600}, "method": {"name": "the phonons' Boltzmann equation with three-phonon, four-phonon and isotope scattering, and wave-like tunnelling between branches, on forces from r²SCAN", "program": "The DFT code, phono3py 4.13 and FourPhonon 1.3, with our own scripts for the force constants", "known_error": "In our tests near 300 K, some in PBEsol, crystals that were too anharmonic for this method or had imaginary modes came out at 0.3 to 4 times the measured value."}, "notes": ["The crystal is taken as perfectly ordered, and any mixing of its elements on one kind of site, as in a solid solution, would usually lower the conductivity, and greatly if their masses differ widely.", "An element's sites are numbered in the order in which the structure lists them.", "Wavevectors q are in the reciprocal axes of the conventional cell. After ≡ comes the shortest equivalent one.", "The remaining notes are on the crystal's structure and ground state.", "The gap in r²SCAN is typically 20 to 30% too narrow, by our tests."], "caution": "Some of these results are doubtful; see the notes after them.", "values": {"conductivity_W_per_m_K": null}, "structure": {"cell": {"a": 5.831, "b": 12.094, "c": 8.043}, "sites": [["Cs", "4a", 0, 0.0746, 0], ["Cs", "4a", 0, 0.3962, 0.1411], ["Li", "4a", 0, 0.209, 0.4114], ["P", "4a", 0, 0.2957, 0.697], ["O", "4a", 0, 0.1705, 0.6522], ["O", "4a", 0, 0.358, 0.5282], ["O", "8b", 0.2177, 0.3253, 0.7976]], "relaxed_in": "r²SCAN", "starting_structure": "a calculated one from the Open Quantum Materials Database"}, "ground_state": {"method": "r²SCAN", "program": "dft", "energy_above_hull_meV_per_atom": 0, "magnetic_order": "none"}, "notes_on_the_results": {"notes": ["The conductivity isn't settled, since at 600 K the calculated widths of its phonons are on average 10.1% of their frequencies, and we trust this perturbation theory only up to 8%. Without four-phonon scattering, whose calculated rates are unsure once they are so high, the mean width would be 5.7%. The fitted force constants give no imaginary phonon.", "The solution itself came to 0.75 W/(m K), as a mean over directions. That and the figures below may be far off, and count as no values. In our tests, crystals that were too anharmonic mostly came out at 0.4 to 0.9 times their measured conductivities, but CuI at 4 times. The force constants were fitted to the forces in 86 randomly displaced supercells, with Born charges found by perturbation theory with r²SCAN.", "By direction, the solution came to 1.07 W/(m K) along a, 0.47 along b and 0.72 along c.", "The heat capacity is 2.11 MJ/(m³ K). In displacements as large as classical thermal motion's, the cubic forces are 23% of the harmonic ones. The strongest bonds set that figure, which says little of a loosely held atom. Over all the modes, most of which carry little heat, the phonons' widths are on average 10.1% of their frequencies, and would be 5.7% without four-phonon scattering. Four-phonon collisions make 24% of the scattering of those that carry the heat.", "Half of the heat is carried by phonons below 33 cm⁻¹, and nine tenths below 156, in a spectrum that reaches 1065 and whose widest gap runs from 601 to 917. Half is carried by free paths of over 6.9 nm, in modes that hold 0.75% of the heat capacity. Half is carried by phonons that are faster than 1.9 km/s, and half by those that live longer than 3.7 ps. These medians follow whichever modes still carry the heat, so more scattering can raise them. Those figures are of the mean over directions. In the worst one, half of the heat is carried by modes that hold 0.22% of the heat capacity, and the carriers' velocities have a median component that way of 1.4 km/s, and their lifetimes a median of 4.4 ps. In the best, those are 0.51%, 1.6 km/s and 3.4 ps.", "By frequency, in steps of 50 cm⁻¹ from zero, the shares of the heat are 71, 13, 5, 5, 0, 0, 0 and 1%, with 5% above 400. By branch, counted from the lowest at each wavevector, the first 6 carry 28, 23, 19, 2, 1 and 1%, and the other 42 together 25%.", "These are the 8 modes with the largest shares of the heat on this mesh of 630 wavevectors, each with its number of equivalent wavevectors, its frequency, speed and lifetime, and their joint share: branch 2 at q = (1/9, 0, 0), ×2, 14 cm⁻¹, 2.1 km/s, 30 ps, 2.8%; branch 3 at q = (1/9, 1/5, 1/7), ×8, 35 cm⁻¹, 3.1 km/s, 4.5 ps, 2.6%; branch 3 at q = (1/9, 1/5, 0), ×4, 32 cm⁻¹, 3.6 km/s, 5.9 ps, 2.6%; branch 2 at q = (0, 0, 1/7), ×2, 12 cm⁻¹, 2.0 km/s, 32 ps, 2.4%; branch 3 at q = (1/9, 0, 1/7), ×4, 33 cm⁻¹, 3.4 km/s, 6.2 ps, 2.4%; branch 3 at q = (1/9, 0, 0), ×2, 29 cm⁻¹, 4.0 km/s, 7.1 ps, 2.4%; branch 1 at q = (1/9, 1/5, 0), ×4, 14 cm⁻¹, 2.1 km/s, 14 ps, 2.0%; branch 2 at q = (1/9, 1/5, 1/7), ×8, 23 cm⁻¹, 2.3 km/s, 5.8 ps, 1.8%. The modes nearest Γ also stand for the longer waves that the mesh misses, so their shares, and those of the lowest frequencies, depend on the mesh. The four-phonon rates are sampled at random, so the lifetime and share of a mode that is scattered mostly that way can be far off.", "It would be 24% higher without four-phonon scattering, the same with one isotope of each element, and 1% lower by relaxation times, which treat every collision as resisting the flow. Tunnelling between modes gives 40% of it, or 0.30 W/(m K), which is left out of the shares of the heat above. Our own correction for the longest sound waves, which phono3py's mesh samples poorly, gives 8% of the conductivity. In grains of 100 nm, whose walls scatter every phonon, it is 0.70 W/(m K), or 93% as much. That includes 0.30 W/(m K) of tunnelling, which was calculated again with the walls' scattering added to the modes' widths. Of the heat in those grains, tunnelling aside, half is carried below 35 cm⁻¹ and nine tenths below 168, and the lowest three branches carry 67%. With tunnelling, the conductivity within such a grain is 0.99 W/(m K) along a, 0.43 along b and 0.68 along c. Tunnelling isn't calculated again for the mean values without four-phonon scattering and with one isotope of each element, but is held at 0.30 W/(m K).", "By the fitted force constants, the lowest optical mode at Γ is 46 cm⁻¹, moving the atoms mostly along b, with 93% of its kinetic energy on Cs (64% on Cs1 and 28% on Cs2); and the lowest mode of the waves that double the cell, at the zone-boundary point q = (1, 0, 0) ≡ (0, 1, 0), is 16 cm⁻¹, moving the atoms mostly along c, with 74% of its kinetic energy on Cs (38% on Cs2 and 36% on Cs1) and 16% on O. Under 40 cm⁻¹ the fit can be off by tens of cm⁻¹, and can hide a weak instability. A mode can be low because its atoms are heavy, so these shares needn't show which atom is held most loosely.", "At 600 K its phonons are strongly damped. Heat then also shifts their frequencies, which is left out, and can change the value by a third or more.", "A separate calculation of its harmonic spectrum, by frozen waves, found no imaginary mode at its own wavevectors."]}, "run_times": {"this_property": ["Drawing of randomly displaced supercells: 2 s on 4 vCPUs (AMD EPYC).", "r²SCAN single point, 70 runs: from 8 s (48 atoms, 2×2×2 k-mesh) to 21 s (80 atoms, 2×2×2 k-mesh) on 16 vCPUs (AMD EPYC), summing to 13 min.", "r²SCAN single point, 20 runs: from 16 s (48 atoms, 4 k-points) to 29 s (80 atoms, 2 k-points) on 4 vCPUs (AMD EPYC), summing to 7.6 min.", "r²SCAN DFPT permittivity and Born charges with their ground state (16 atoms, 45 k-points, further k-points of its own for the field's response): 15 s on 16 vCPUs (AMD EPYC).", "phono3py and FourPhonon, phonon Boltzmann transport with three-phonon scattering and randomly sampled four-phonon processes, after a fit of force constants to given forces (16 atoms, 630 three-phonon q-points): 7.3 min on 16 vCPUs (AMD EPYC).", "Together these used 6.1 vCPU-hours."]}}